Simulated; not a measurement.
{"formula": "LaYTe3", "space_group": "Cmcm", "property": "doping limits", "method": {"name": "r²SCAN+rVV10 supercells of the charged native defects, at one k-point, corrected for their size, and set against HSE06's band edges", "program": "VASP 6.6.1, with our DFT code for the band edges and the permittivity, and pydefect 0.10.1 for the correction", "known_error": "Where two crystals' limits differed by 0.75 eV or more, the one with the lower value had reached the higher measured carrier density in 26 of 26 p-type pairs, mostly against three oxides, and 36 of 47 n-type ones, and in wide gaps the limits can be too hopeful by 0.7 eV or more."}, "notes": ["The limits are from vacancies of La, Y and Te; interstitial La, Y and Te; the antisites Te on La, Te on Y, La on Te and Y on Te. Net charges are in brackets, with any spin. With its electrons paired, each is taken at its usual charges, or, if it has none, at growing charges of both signs, up to one that is too great for it, and beyond 4 only as far as its ions' full charges lead. Unpaired electrons are tried where one of those states has a level for them. A listed state needn't be the defect's stable one anywhere in the gap, and at a high charge may include carriers that the host traps beside it. The supercell has 50 atoms, and its images lie 10.9 Å apart. There, at one mean-value k-point, away from Γ, VASP relaxed 77 defect structures with PBEsol, and then, with r²SCAN+rVV10, each defect's best at each charge that it held. A relaxation stops, often at its first step in the second functional, once it is predicted to gain under 4 meV more in the first or 8 meV in the second, and that gain is counted. One that runs out of steps may have up to 50 meV left. The size correction (after Kumagai and Oba) uses a static permittivity of 17 to 20 by axis.", "A limit is the Fermi level at which the first of these native defects costs nothing, and says nothing of whether a dopant dissolves or is shallow.", "The remaining notes are on the crystal's structure and ground state.", "With spin–orbit coupling a gap in r²SCAN+rVV10 is usually too narrow, so it needn't be nearer the real one than the gap without."], "caution": "Some of these results are doubtful; see the notes after them.", "structure": {"cell": {"a": 4.362, "b": 14.216, "c": 10.85}, "sites": [["La", "4c", 0, 0.25, 0.25], ["Y", "4a", 0, 0, 0], ["Te", "4c", 0, 0.9134, 0.25], ["Te", "8f", 0, 0.3549, 0.562]], "relaxed_in": "r²SCAN+rVV10", "starting_structure": "a calculated one from the Alexandria database"}, "values": {"host_band_gap_eV": 0.57, "p_type_limit_above_valence_band_eV": -0.69, "n_type_limit_below_conduction_band_eV": -1.05, "growth_for_these_limits": "the best for each doping"}, "ground_state": {"method": "r²SCAN+rVV10", "program": "our DFT code", "energy_above_hull_meV_per_atom": 5, "magnetic_order": "none"}, "notes_on_the_results": {"notes": ["Aligned by the mean electrostatic potential, HSE06's valence-band top lies 0.19 eV below r²SCAN+rVV10's, and its conduction-band bottom 0.07 eV above r²SCAN+rVV10's, whose gap is 0.31 eV with the supercell's settings. These values leave out spin–orbit coupling, which narrows the ground state's gap by 0.17 eV. The chemical potentials are bounded by the crystal's competing phases, calculated in our DFT code with r²SCAN+rVV10 at 0 K. Any lower form of its own formula is ignored. These energies put the crystal 5 meV per atom above its competing phases of other formulas, which is within the functional's error, so it is taken as level with them, which narrows the chemical potentials' range or fixes them.", "p-type limit: −0.69 eV, counted from the valence-band top into the gap, and so inside the band. Only with the Fermi level there would interstitial Y (3+) cost nothing. This is with chemical potentials, counted from the elements at 0 K, of −4.06 eV for La, −3.56 eV for Y and −0.44 eV for Te, in equilibrium with solid Y₂Te₃ from the Materials Project, solid La₃YTe₆ (structure by analogy) and solid La₆Te₁₁ from our own calculations. The limit depends on how stable solid La₃YTe₆ and solid La₆Te₁₁ really are, for which only a predicted structure was used.", "In that growth, with the Fermi level at the valence-band top, the formation energies, in the order in which the donors would pin it, are 2.08 eV for interstitial Y (3+), 1.83 eV for the Te vacancy (2+), 3.15 eV for interstitial La (3+), 5.44 eV for Y on Te (5+), 6.03 eV for La on Te (5+), 5.08 eV for Y on Te (4+, spin 1/2), 5.49 eV for La on Te (4+, spin 1/2), 5.23 eV for Y on Te (3+), 5.72 eV for La on Te (3+), 1.92 eV for Te on Y (+) and 2.20 eV for Te on La (+). Where a defect costs more at a greater charge, by these energies it never takes that charge with the Fermi level in the gap. Interstitial Y (3+) has 4 Te at 2.81 to 2.89 Å.", "n-type limit: −1.05 eV, counted from the conduction-band bottom into the gap, and so inside the band. Only with the Fermi level there would the Y vacancy (3−) cost nothing. This is with chemical potentials, counted from the elements at 0 K, of −2.13 eV for La, −1.62 eV for Y and −1.73 eV for Te, in equilibrium with solid Y₂Te₃ from the Materials Project, solid La₃YTe₆ (structure by analogy) and solid Y₃Te₄ (structure by analogy). The limit depends on how stable solid Y₃Te₄ really is, for which only a predicted structure was used.", "In that growth, with the Fermi level at the conduction-band bottom, the formation energies, in the order in which the acceptors would pin it, are 3.16 eV for the Y vacancy (3−), 3.28 eV for the La vacancy (3−), 3.37 eV for the La vacancy (2−, spin 1/2), 3.53 eV for interstitial Te (2−), 5.69 eV for Te on La (3−), 5.74 eV for Te on Y (3−), 5.59 eV for Te on La (2−, spin 1/2), 5.11 eV for Te on Y (−) and 5.58 eV for Te on La (−). Where a defect costs more at a greater charge, by these energies it never takes that charge with the Fermi level in the gap. Around the Y vacancy (3−), its 6 nearest Te (at first 2.98 to 3.08 Å away) move about 0.05 Å inwards.", "Te on La (3+), Te on La (2+), Te on Y (3+) and Te on Y (2+) are left out, since each doesn't hold that charge here, and takes electrons from the valence band or from distant atoms. La on Te (+), La on Te (2+), Y on Te (+), the Te vacancy (2−), the Te vacancy (−), Te on La (5−), Te on La (4−), Te on Y (5−), Te on Y (2−), Te on Y (4−), La on Te (−) and Y on Te (−) are left out, since each doesn't hold that charge here, and gives electrons to the conduction band or to distant atoms. Whether a defect holds a charge was tested only in PBEsol or r²SCAN, so a state that is left out might be held with the Fermi level between r²SCAN's band edge and HSE06's. Both limits lie beyond r²SCAN's own band edges, so such a state could pin the Fermi level sooner. Far inside a band, a charge state that wasn't calculated can form first. So may one that the defect doesn't hold at the band's edge. Such a limit can therefore be too hopeful, by up to about 1 eV.", "The remaining notes are on the crystal's structure and ground state.", "In r²SCAN+rVV10, a gap as narrow as this crystal's is often half the real one, or less."]}, "run_times": {"this_property": ["Our DFT code, r²SCAN single point, 2 runs (10 atoms): 12 s (48 k-points) and 18 s (108 k-points) on 4 vCPUs (AMD EPYC).", "Our DFT code, r²SCAN single point with band energies (10 atoms, 80 k-points, bands at 102 k-points): 14 s on 16 vCPUs (AMD EPYC).", "Our DFT code, r²SCAN single point with band energies (10 atoms, 80 k-points, bands at 19 k-points): 16 s on 4 vCPUs (AMD EPYC).", "Our DFT code, HSE06 single point with band energies (10 atoms, 48 k-points, bands at 1 k-point): 4.0 min on 16 vCPUs (AMD EPYC).", "Our DFT code, r²SCAN single point with band energies (10 atoms, 81 k-points, bands at 4 k-points): 12 s on 4 vCPUs (AMD EPYC).", "Our DFT code, r²SCAN DFPT Γ-point phonons, permittivity and Born charges with their ground state (10 atoms, 108 k-points, further k-points of its own for the field's response): 1.9 min on 16 vCPUs (AMD EPYC).", "pydefect, finite-size charge corrections, 98 runs: 2 to 4 s each on 4 vCPUs, summing to 4.3 min.", "Its runs, timed or not, include those on the perfect crystal, and any on an element, but not those behind its hull of competing phases."]}}